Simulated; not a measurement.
{"formula": "Ti2Pt3Ga", "space_group": "P2/m", "property": "orbital make-up of the electronic states", "method": {"name": "r²SCAN, with Löwdin's projections of the states", "program": "our DFT code", "known_error": "In our tests on 61 crystals, our DFT code and VASP agreed within 0.05 eV on a centre and 1 point on a share nine times in ten, but another choice of orbitals often changes a share by 10 to 60% of itself, and typically moves a centre by 0.1 eV, or by 0.3 for an early metal's d and 0.7 for a metal's p."}, "notes": ["Our DFT code projects the states on free atoms' orbitals, made orthogonal by Löwdin's method, and our own script averages over energy, so counts and shares are approximate.", "A shell's centre is the mean energy of the middle 80% of its filled states, over all its element's atoms, and its marks are the means around their 10% and 90% points. Its count includes its share of the bonds, so a formally empty shell has one too.", "Energies are from the Fermi level, and states are counted down to −12 eV, or −17 for Ti 3d, Ga 4s and Ga 4p. A shell may have gaps between its marks, so its centre is a mean and needn't be a level. Weight in a distant band can pull a mark far out, and the centre too.", "Densities of states are of both spins, and are converged to about 5%, except beside narrow peaks and in dips. Those at the Fermi level are averaged over about 0.1 eV, so beside a steep edge they take in its tail.", "The rest of the states lies in shells that aren't named, such as most elements' outer s, or in no orbital, as between the atoms. Most metals' empty p shells aren't projected on, so their neighbours' counts and shares take in part of that weight.", "These states are calculated without spin–orbit coupling, which would split Pt 5d.", "The remaining notes are on the crystal's structure and ground state.", "r²SCAN can give a metal moments that are too large, or that the real one lacks, and can choose the wrong order."], "values": {"filled_shells": {"Ti 3d": {"electrons_per_atom": 2.8, "centre_eV": -2.24, "lower_mark_eV": -5.5, "upper_mark_eV": -0.4}, "Pt 5d": {"electrons_per_atom": 8.9, "centre_eV": -4.13, "lower_mark_eV": -5.9, "upper_mark_eV": -2.2}, "Ga 4s": {"electrons_per_atom": 1.1, "centre_eV": -7.93, "lower_mark_eV": -10.5, "upper_mark_eV": -2.4}, "Ga 4p": {"electrons_per_atom": 2.4, "centre_eV": -4.66, "lower_mark_eV": -8.3, "upper_mark_eV": -1.0}}, "states_at_the_fermi_level_per_eV_per_atom": 0.3, "mean_states_per_eV_per_atom_in_ranges_from_the_fermi_level": {"−1.5 to 0 eV": 0.57, "−0.3 to 0 eV": 0.4, "0 to 0.3 eV": 0.25, "0 to 1.5 eV": 0.81}, "shares_at_the_fermi_level_percent": {"Ti 3d": 55, "Pt 5d": 23, "Ga 4p": 7, "Ga 4s": 1, "the rest": 14}, "states_at_the_fermi_level_per_eV_per_atom_of_its_element": {"Ti 3d": 0.5, "Pt 5d": 0.14, "Ga 4s": 0.024, "Ga 4p": 0.12}}, "structure": {"cell": {"a": 4.722, "b": 2.833, "c": 7.14, "beta": 107.5}, "sites": [["Ti", "2m", 0.2474, 0, 0.3506], ["Pt", "1b", 0, 0.5, 0], ["Pt", "2n", 0.2608, 0.5, 0.6824], ["Ga", "1d", 0.5, 0, 0]], "relaxed_in": "r²SCAN", "starting_structure": "a calculated one from the Alexandria database"}, "ground_state": {"method": "r²SCAN", "program": "our DFT code", "energy_above_hull_meV_per_atom": 79, "magnetic_order": "antiferromagnetic"}, "notes_on_the_results": {"notes": ["Within 1.5 eV of the Fermi level the density of states, per eV and atom and averaged over about 0.1 eV, is highest (1.15) at +1.25 eV. Within 1.5 eV of the Fermi level it is lowest (0.25) at +0.15 eV."]}, "run_times": {"this_property": ["Our DFT code, r²SCAN single point with density of states (12 atoms, 260 k-points, 1,840-point k-mesh for the density of states, spin-polarised): 65 s on 16 vCPUs (AMD EPYC)."]}}